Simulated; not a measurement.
{"formula": "Zr2Mn3", "space_group": "Fdd2", "property": "magnetic ordering temperature, exchange couplings and magnons", "method": {"name": "r²SCAN linear response, with a classical Monte Carlo", "program": "The DFT code and UppASD 6.0.2"}, "notes": ["These values belong to the calculated collinear order, which may well not be the real one, and another order would have others.", "The spins are turned slightly, with all the electrons free to relax, and the energy is mapped on E = −Σ J e·e over pairs of unit vectors, so a positive J favours parallel spins.", "The Curie–Weiss temperature is much rougher than an ordering temperature, and can have the wrong sign where couplings compete.", "A coupling's neighbours are the number of such pairs that an atom of its first site has, on average.", "An element's sites are numbered as they come in the structure.", "The remaining notes are on the crystal's structure and ground state.", "r²SCAN can give a metal moments that are too large, or that the real one lacks, and can choose the wrong order.", "r²SCAN's large moments on Mn made several metals' volumes over 5% too large in our tests."], "caution": "Some of these results are doubtful; see the notes after them.", "values": {"curie_temperature_K": 730, "mean_field_temperature_K": 926, "curie_weiss_temperature_K": 872, "model_keeps_the_order": true, "magnon_bandwidth_meV": 284, "spin_wave_stiffness_meV_Å2": 477, "exchange_stiffness_pJ_per_m": 17, "mean_spins_with_what_they_induce_μB": {"Mn1": 2.55, "Mn2": 2.81}, "chief_couplings": [{"pair": "Mn1–Mn2", "distance_Å": 2.59, "neighbours": 2, "J_meV": 35.5}, {"pair": "Mn1–Mn2", "distance_Å": 2.64, "neighbours": 2, "J_meV": 5.0}, {"pair": "Mn1–Mn2", "distance_Å": 3.86, "neighbours": 2, "J_meV": 41.4}, {"pair": "Mn1–Mn2", "distance_Å": 4.17, "neighbours": 2, "J_meV": 14.3}, {"pair": "Mn1–Mn2", "distance_Å": 5.42, "neighbours": 2, "J_meV": 17.0}, {"pair": "Mn2–Mn2", "distance_Å": 2.78, "neighbours": 2, "J_meV": -15.4}, {"pair": "Mn2–Mn2", "distance_Å": 3.49, "neighbours": 1, "J_meV": -1.0}, {"pair": "Mn2–Mn2", "distance_Å": 3.84, "neighbours": 2, "J_meV": 28.3}, {"pair": "Mn1–Mn1", "distance_Å": 4.41, "neighbours": 4, "J_meV": 11.0}]}, "structure": {"cell": {"a": 9.647, "b": 13.755, "c": 5.43}, "sites": [["Zr", "16b", 0.0723, 0.1953, 0], ["Mn", "8a", 0, 0, 0.1424], ["Mn", "16b", 0.0717, 0.1163, 0.5076]], "relaxed_in": "r²SCAN", "starting_structure": "a calculated one from the Alexandria database"}, "ground_state": {"method": "r²SCAN", "program": "dft", "energy_above_hull_meV_per_atom": 108, "magnetic_order": "ferrimagnetic"}, "notes_on_the_results": {"notes": ["In this calculation it is a metal. The moment on Zr (0.87 μB) counts as induced, and not as a spin. Induced moments are by Hirshfeld's partitioning.", "All of one atom's couplings add up to: Mn1 +306, Mn2 +194 meV. The model fades them out between 12 and 24 Å, and each sum is of the faded ones, though the chief couplings are given whole. Couplings that aren't listed change these sums markedly.", "In the model this order is stable against every small turn, so no spiral, canting or other order lies lower.", "Couplings that oppose this order cancel 32% of those that favour it. The Monte Carlo's figure is sensitive to errors in that share.", "The magnons are from linear spin-wave theory without anisotropy. Their stiffness is the geometric mean of three principal values that run from 390 to 680 meV Å². The higher magnons would be broadened by the electrons' spin flips.", "The response is on a k-mesh of 600 points, with a smearing of 0.1 eV.", "A metal's distant couplings converge slowly. In our test on 142 metals of up to 16 atoms, by the force theorem, a k-mesh 1.5 times as fine, with the couplings faded out by 36 Å, changed the mean-field temperature by a median 1%. It changed those stiffnesses and magnon speeds that we would give as values by a median 3%, and one in ten by over 14%, and it reversed the order's stability against small turns in 9 of the metals.", "The remaining notes are on the crystal's structure and ground state.", "The crystal's relaxation moved far from the starting structure."]}, "run_times": {"this_property": ["r²SCAN single point (10 atoms, 5×5×5 k-mesh, spin-polarised, light settings): 35 s on 4 vCPUs (Intel Xeon).", "r²SCAN single point with exchange couplings (10 atoms, 600 k-points, spin-polarised): 56 min on 16 vCPUs (Intel Xeon).", "UppASD, classical Heisenberg Monte Carlo temperature scan with the model's ground state and spin waves (6 spins and 5,790 couplings per cell, supercells of some thousands of spins): 11 min on 4 vCPUs (AMD EPYC).", "Together these used 16 vCPU-hours."]}}